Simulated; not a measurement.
{"formula": "PbMoO4", "space_group": "I4_1/a", "property": "the elastic constants, and the bulk, shear and Young's moduli", "method": {"name": "small strains, starting from the crystal as relaxed in AM05", "program": "VASP 6.6.1", "run_in": "AM05", "as_run": ["VASP strained the relaxed crystal, in AM05."], "in_general": "The cell is strained slightly along each independent direction, its atoms are relaxed, and the elastic constants are read from the stresses, in the ground state's own method and magnetic order. The moduli are Hill's means for a dense polycrystal at 0 K. They say how a perfect crystal gives at first, and nothing of when it yields or breaks. Our DFT code, VASP or ABINIT gives the forces and stresses, and our own scripts fit the constants to them. Outside our DFT code they also relax the atoms, and they correct VASP's stress for its cutoff."}, "notes": ["VASP strained the relaxed crystal, in AM05."], "structure": {"origin_choice": 2, "cell": {"a": 5.452, "c": 12.1}, "sites": [["Pb", "4a", 0, 0.25, 0.125], ["Mo", "4b", 0, 0.25, 0.625], ["O", "16f", 0.1377, 0.0158, 0.706]], "relaxed_in": "AM05", "starting_structure": "a measured one from the Crystallography Open Database"}, "values": {"bulk_modulus_in_GPa": 69, "shear_modulus_in_GPa": 25, "Young's_modulus_in_GPa": 66}, "notes_on_the_results": {"notes": ["Elastic constants in GPa (atoms relaxed under strains of about 1%, x along a and y in the plane of a and b): C₁₁ = 105, C₁₂ = 62.0, C₁₃ = 49.8, C₃₃ = 89.4, C₄₄ = 24.0, C₆₆ = 35.8, C₁₆ = −11.4.", "A polycrystal, by Hill's mean: bulk modulus 68.6 GPa, shear modulus 24.6 GPa, Young's modulus 66.0 GPa, Poisson's ratio 0.34."]}, "run_times": {"this_calculation": ["The learned potential PET-OMat, finite-difference Hessian to precondition DFT's relaxation, 5 runs (12 atoms): 9 to 11 s each on 4 vCPUs (AMD EPYC), summing to 51 s.", "VASP, AM05 relaxation in a fixed cell for the elastic constants, 5 runs (12 atoms, 128 k-points): from 44 s (1 step) to 9.7 min (5 steps) on 16 vCPUs, summing to 26 min.", "Together these used 6.9 vCPU-hours."]}}